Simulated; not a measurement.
{"formula": "Sr6Bi3P", "space_group": "P2_1/c", "property": "refractive index and optical absorption", "method": {"name": "r²SCAN with spin–orbit coupling, by independent particles, with the shift that would give HSE06's gap without the coupling, and without excitons, local fields or phonons", "program": "dft", "known_error": "In our tests it missed 15 measured gaps of compounds of Tl, Pb or Bi by 0.4 eV on average, mostly too low, and eight refractive indices were 4% too high."}, "notes": ["Each transition is smeared by 0.1 eV, which limits how well an onset is placed.", "The remaining notes are on the crystal's structure and ground state.", "The ground state's two gaps alone don't show whether spin–orbit coupling has inverted the bands.", "Without spin–orbit coupling, the gap in r²SCAN+rVV10 of a compound of Pb, Bi or Po can be far wider than the real one, as it is in PbTe and Bi₂Te₃.", "With spin–orbit coupling a gap in r²SCAN+rVV10 is usually too narrow, unless the bands are inverted, so it needn't be nearer the real one than the gap without."], "values": {"refractive_index_at_long_wavelengths": 3.1, "electronic_permittivity": 9.6, "refractive_index_at_589_nm": 3.44, "refractive_index_at_589_nm_by_polarisation": {"along b": 3.32, "nearly perpendicular to the bc plane": 3.35, "at 5° from c": 3.64}, "birefringence_at_long_wavelengths": 0.098, "birefringence_at_589_nm": 0.32, "abbe_number": null, "onset_of_direct_absorption_at_1_per_μm_eV": 0.6, "onset_above_band_gap_eV": 0.0, "onset_of_direct_absorption_at_10_per_μm_eV": 1.57, "direct_absorption_at_589_nm_per_μm": 27, "efficiency_of_an_ideal_solar_cell_0.5_μm_thick_by_direct_absorption_percent": 16.8}, "structure": {"cell": {"a": 8.052, "b": 8.641, "c": 13.958, "beta": 124.85}, "sites": [["Sr", "4e", 0.1342, 0.1791, 0.4374], ["Sr", "4e", 0.2561, 0.7014, 0.4299], ["Sr", "4e", 0.3984, 0.0655, 0.2611], ["Bi", "2a", 0, 0, 0], ["Bi", "4e", 0.2228, 0.078, 0.7478], ["P", "2d", 0.5, 0, 0.5]], "relaxed_in": "r²SCAN+rVV10", "starting_structure": "a calculated one from the Alexandria database"}, "ground_state": {"method": "r²SCAN+rVV10", "program": "dft", "energy_above_hull_meV_per_atom": 54, "magnetic_order": "none"}, "notes_on_the_results": {"notes": ["Every transition is moved up by 0.04 eV, which without the coupling would make the least direct gap 0.85 eV, as in HSE06. The coupling narrows r²SCAN's least direct gap by 0.24 eV, to 0.56 eV, which the shift makes 0.60 eV. It narrows r²SCAN's band gap by 0.24 eV, and the same change turns the 0.85 eV in HSE06 into 0.60 eV.", "Some polarisation reaches 1 per μm at 0.60 eV, and at 0.91 eV all of them do, a spread of 0.31 eV. The first polarisation lies at 7° from c and the last along b, 90° apart. In between, the strongest absorption falls back to 0.37 per μm, at 0.83 eV.", "Up to 8 eV, the mean ε₂, smoothed by 0.1 eV, has a peak of 10 at 2.5 eV.", "Light of 589 nm lies above the direct gap, so the index there is the real part of a complex one, which we haven't tested and which can change fast with the wavelength. The mean index doesn't rise from 656 nm to 486, where it is 3.56 and 3.06, so it has no Abbe number.", "Sunlight (AM1.5G) offers 62.1 mA/cm² above the band gap of 0.60 eV, of which a film 500 nm thick on a mirror, with no reflection at its front, absorbs 54.8. With only the radiative loss of a perfect absorber with that gap, a film's efficiency would be 16.8%.", "Without the coupling, by the same functional and shift, absorption would reach 1 per μm at 1.13 eV, which is 0.28 eV above its band gap of 0.85 eV; the spread between polarisations would be 0.31 eV; at 589 nm the absorption would be 21 per μm and the index 3.72; a film's efficiency would be 23.2%."]}, "run_times": {"this_property": ["r²SCAN single point (20 atoms, 12 k-points): 17 s on 4 vCPUs (AMD EPYC).", "r²SCAN single point (20 atoms, 60 k-points): 15 s on 16 vCPUs (AMD EPYC).", "r²SCAN single point with band energies, 2 runs (20 atoms, 36 k-points): 18 s (bands at 20 k-points) and 33 s (bands at 84 k-points) on 16 vCPUs (AMD EPYC).", "HSE06 single point with band energies (20 atoms, 12 k-points, bands at 7 k-points): 36 s on 32 vCPUs (AMD EPYC).", "r²SCAN+SOC single point with band energies (20 atoms, 24 k-points, with a search for the band edges over many further k-points): 36 s on 16 vCPUs (AMD EPYC).", "r²SCAN+SOC ground state and band symmetries (20 atoms, 4×4×4 k-mesh): 8.1 min on 16 vCPUs (AMD EPYC).", "r²SCAN+SOC single point with independent-particle optics (20 atoms, 24 k-points, 192-point k-mesh for the optics, 606 bands): 12 min on 16 vCPUs (AMD EPYC).", "r²SCAN single point with independent-particle optics, 2 runs (20 atoms, 303 bands): 82 s (48 k-points, 24-point k-mesh for the optics, k·p interpolation between the k-points) and 90 s (24 k-points, 192-point k-mesh for the optics) on 16 vCPUs.", "Together these used 6.8 vCPU-hours."]}}